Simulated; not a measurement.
{"formula": "NiWO4", "space_group": "P2/c", "property": "relaxed structure and ground state", "method": {"name": "AM05", "program": "VASP 6.6.1", "in_general": "The crystal is relaxed with density functional theory in VASP, a plane-wave PAW code, using AM05, a GGA functional, with spin. DFT starts from a learned potential's guess (PET-MAD or PET-OMat) where that lies near the starting structure, and from the starting structure too where the guess goes far. A few collinear magnetic orders are tried wherever a moment survives, and the relaxation keeps the starting symmetry unless such an order lowers it. All this is at 0 K, for perfectly ordered crystals, without zero-point energy, spin–orbit coupling, a Hubbard U or long-range dispersion forces. VASP gives the energies, forces and stresses, and our own optimiser moves the atoms and the cell, with the stress corrected for the finite cutoff."}, "structure": {"cell": {"a": 4.534, "b": 5.619, "c": 4.893, "beta": 90}, "sites": [["Ni", "2e", 0, 0.1526, 0.25], ["W", "2f", 0.5, 0.6772, 0.25], ["O", "4g", 0.2374, 0.1207, 0.5928], ["O", "4g", 0.2765, 0.3899, 0.0723]], "relaxed_in": "AM05", "starting_structure": "a measured one from the Crystallography Open Database", "before_relaxation": {"space_group": "P2/c", "cell": {"a": 4.599, "b": 5.661, "c": 4.907, "beta": 90.03}, "sites": [["Ni", "2e", 0, 0.1616, 0.25], ["W", "2f", 0.5, 0.6786, 0.25], ["O", "4g", 0.2356, 0.1228, 0.6047], ["O", "4g", 0.2759, 0.3895, 0.0796]]}}, "values": {"volume_Å3_per_atom": 10.39, "density_g_per_cm3": 8.17, "band_gap_eV": 0.79, "least_direct_gap_eV": 0.89, "magnetic_order": "antiferromagnetic", "net_spin_moment_μB_per_formula_unit": 0.0, "largest_atomic_spin_moment_μB": 1.41}, "measured": ["Measured at an unlisted temperature: a = 4.599 Å, b = 5.661 Å, c = 4.907 Å and β = 90.03° (Weitzel, Zeitschrift für Kristallographie 144, 238, 1976; COD 8103678). The relaxed volume is 2.4% smaller. In the measured cell, the relaxed fractional coordinates put every atom within 0.06 Å of its measured place."], "notes_on_the_results": {"notes": ["Relaxed NiWO₄: space group P2/c, 12 atoms in the primitive cell, 10.39 Å³ per atom, 8.17 g/cm³", "Neighbours: Ni has 6 O (2 at 2.00 and 4 at 2.03 Å) [NiO₆ octahedron, angles 81 to 98°]. W has 6 O (2 at 1.82, 2 at 1.91 and 2 at 2.10 Å) [WO₆ octahedron, uneven bonds, angles 76 to 103°]. O1 has 1 W at 1.82 Å and 2 Ni at 2.00 and 2.03 Å. O2 has 2 W at 1.91 and 2.10 Å and 1 Ni at 2.03 Å. The shortest Ni–Ni distance is 2.99 Å, W–W 3.15 Å and Ni–W 3.47 Å.", "Elemental O couldn't be calculated in AM05, so there is no formation energy.", "Magnetism: antiferromagnetic, with no net moment. Spins are parallel out to 2.99 Å, and opposed in all of the Ni–Ni pairs at 4.53 Å and in none at 4.61 Å. The spins form alternating (100) layers, 4.5 Å apart. The moments within atomic spheres, whose radii are about 0.4 of each atom's shortest bond and so grow with it, are Ni ±1.41, O1 ±0.08 μB.", "This is the lowest state found from 13 collinear starts. On the structure relaxed from parallel spins, rougher runs with fewer k-points give the states these energies in meV per Ni, by the share of Ni–Ni pairs that are opposed: this order (none at 2.99 Å, all at 4.54 Å and none at 4.62 Å), −43; none at 2.99 Å, none at 4.54 Å and all at 4.62 Å, −28; half at 2.99 Å, all at 4.54 Å and half at 4.62 Å, −24; none at 2.99 Å, all at 4.54 Å and all at 4.62 Å, −20; all at 2.99 Å, none at 4.54 Å and all at 4.62 Å, −15.9; parallel, 0. With each relaxed and with the full k-points, this state lies 45 meV per Ni below parallel spins. The list leaves out further states, from −19.9 up.", "Band gap (AM05): 0.79 eV, indirect. The least direct gap is 0.89 eV. That is in the zone of the magnetic cell, which is twice as large as the crystal's primitive cell and folds its bands."]}, "run_times": {"this_calculation": ["VASP, AM05 single point, 10 runs (12 atoms): from 34 s (36 k-points, spin-polarised, light settings) to 2.9 min (192 k-points, spin-polarised) on 16 vCPUs, summing to 13 min.", "VASP, AM05 single point, 11 runs (24 atoms, spin-polarised): from 88 s (36 k-points, light settings) to 35 min (45 k-points, light settings) on 32 vCPUs, summing to 1.8 h.", "The learned potential PET-OMat, finite-difference Hessian to precondition DFT's relaxation, 3 runs: from 8 s (12 atoms) to 13 s (24 atoms) on 4 vCPUs, summing to 31 s.", "VASP, AM05 relaxation (12 atoms, 72 k-points, spin-polarised, 5 steps): 5.5 min on 16 vCPUs (Intel Xeon).", "VASP, AM05 relaxation, 2 runs (24 atoms, spin-polarised): 25 min (90 k-points, 3 steps) and 98 min (40 k-points, 18 steps) on 32 vCPUs (AMD EPYC).", "VASP, AM05 single point with band energies (24 atoms, 90 k-points, bands at 230 k-points, spin-polarised): 41 min on 32 vCPUs (AMD EPYC).", "Together these used 151 vCPU-hours."]}}